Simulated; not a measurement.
{"material": "LuPd", "structure_type": "space group Pm-3m", "space_group": "Pm-3m (221)", "method": "Plane-wave PAW DFT, on a perfect, fully ordered crystal. r²SCAN, PBEsol and RPBE each relaxed it at 0 K within its space group, and searched its primitive cell for a lower electronic or magnetic state. Each keeps its own lattice. The main method is r²SCAN, whose lattice and moments any further method takes, with no such search. Spin–orbit coupling is left out unless it's named. Each film or square line is a flawless single crystal at 295 K, with the bulk's bands, and with walls that are assumed to scatter every electron diffusely. Grain boundaries, liners, surface states and confinement are left out, so the narrowest widths only show that model's limit. It's solved in the relaxation-time approximation, in which each state takes the transport time of the nearest patch of the Fermi surface in the bulk's full Boltzmann solution for scattering by phonons. A mean is over 192 evenly spread orientations, as for long grains in series.", "lab_check": "This model passed its lab check on elemental metals' films. With diffuse faces the main method differed from 16 measured rises in resistivity of thin single-crystal films, of 6 elemental metals and nearly all from one laboratory, by 39% on average (12 too low), where our limit for passing is 50%, and gave about half of the one magnet's. It differed from 12 less certain values by a factor of 1.5 on average. An earlier study of this model missed a stricter limit on more films. Lines are unchecked. No compound has a firm check.", "conventional_cell_by_method": {"r²SCAN": {"a_A": 3.416}, "PBEsol": {"a_A": 3.3896}, "RPBE": {"a_A": 3.4836}}, "primitive_cell_in_r²SCAN": {"vectors_A": [[3.416, 0.0, 0.0], [0.0, 3.416, 0.0], [0.0, 0.0, 3.416]], "fractional_sites": [["Lu", 0.0, 0.0, 0.0], ["Pd", 0.5, 0.5, 0.5]]}, "doubts": ["Some of these results are doubtful; see the notes after them."], "largest_difference_from_a_fuller_solution_on_the_Cartesian_axes_at_5_to_20_nm_percent": {"r²SCAN": 0.8, "PBEsol": 0.7, "RPBE": 0.6, "r²SCAN with spin–orbit coupling": 0.7}, "widths_nm": [2, 3, 4, 5, 7, 10, 15, 20, 30, 50], "mean_resistivity_uohm_cm": {"r²SCAN": {"bulk": 7.76, "film": [27.4, 21.4, 18.2, 16.2, 13.8, 12.0, 10.5, 9.78, 9.05, 8.5], "line": [51.7, 37.0, 29.6, 25.2, 20.1, 16.2, 13.2, 11.8, 10.3, 9.23]}, "PBEsol": {"bulk": 7.91, "film": [27.3, 21.4, 18.2, 16.3, 13.9, 12.1, 10.6, 9.9, 9.18, 8.64], "line": [51.2, 36.8, 29.5, 25.1, 20.0, 16.2, 13.3, 11.9, 10.4, 9.36]}, "RPBE": {"bulk": 7.83, "film": [28.2, 22.0, 18.6, 16.6, 14.1, 12.2, 10.7, 9.91, 9.16, 8.59], "line": [53.3, 38.1, 30.5, 25.9, 20.6, 16.6, 13.5, 12.0, 10.5, 9.34]}, "r²SCAN with spin–orbit coupling": {"bulk": 8.2, "film": [28.4, 22.2, 18.9, 16.8, 14.4, 12.5, 11.0, 10.2, 9.5, 8.94], "line": [52.8, 37.9, 30.4, 25.8, 20.7, 16.7, 13.7, 12.2, 10.8, 9.68]}}, "least_and_most_of_the_orientations_tried_in_r²SCAN_uohm_cm": {"film": {"5 nm": [12.1, 19.7], "10 nm": [10.1, 13.7], "20 nm": [8.97, 10.5]}, "line": {"5 nm": [17.3, 28.9], "10 nm": [12.7, 17.9], "20 nm": [10.2, 12.5]}}, "by_top_face_in_r²SCAN_uohm_cm": {"(001), with the current along [100]": {"film": {"5 nm": 12.1, "10 nm": 10.1, "20 nm": 8.97}, "line": {"5 nm": 17.3, "10 nm": 12.7, "20 nm": 10.2}}, "(001), with the current at right angles to [100]": {"film": {"5 nm": 12.1, "10 nm": 10.1, "20 nm": 8.97}, "line": {"5 nm": 17.3, "10 nm": 12.7, "20 nm": 10.2}}, "(110), with the current along [001]": {"film": {"5 nm": 13.2, "10 nm": 10.6, "20 nm": 9.16}, "line": {"5 nm": 17.3, "10 nm": 12.8, "20 nm": 10.3}}, "(110), with the current at right angles to [001]": {"film": {"5 nm": 19.7, "10 nm": 13.7, "20 nm": 10.5}, "line": {"5 nm": 24.8, "10 nm": 16.1, "20 nm": 11.7}}, "(111), with the current along [10-1]": {"film": {"5 nm": 17.8, "10 nm": 12.7, "20 nm": 10.1}, "line": {"5 nm": 25.2, "10 nm": 16.4, "20 nm": 11.9}}, "(111), with the current at right angles to [10-1]": {"film": {"5 nm": 17.8, "10 nm": 12.7, "20 nm": 10.1}, "line": {"5 nm": 26.5, "10 nm": 16.7, "20 nm": 11.9}}}, "mean_resistivity_of_a_10_nm_line": {"range_across_methods_as_percent_of_their_mean": 3.3, "over_copper's_in_the_same_functional": {"r²SCAN": 2.0, "PBEsol": 2.02, "RPBE": 1.91, "r²SCAN with spin–orbit coupling": 2.06}}, "mean_resistivity_of_a_5_nm_line": {"range_across_methods_as_percent_of_their_mean": 3.1, "over_copper's_in_the_same_functional": {"r²SCAN": 1.73, "PBEsol": 1.75, "RPBE": 1.68, "r²SCAN with spin–orbit coupling": 1.78}}, "notes_on_the_results": {"doubts": ["In PBEsol the program warned that its phonons hadn't converged with their meshes."]}, "run_times": ["r²SCAN relaxation of the crystal, with a search for lower electronic states, in the DFT code (2 atoms): 33 s on 32 vCPUs (AMD EPYC 9755).", "PBEsol relaxation of the crystal, with a search for lower electronic states, in the DFT code (2 atoms): 34 s on 32 vCPUs (Intel Xeon).", "RPBE relaxation of the crystal, with a search for lower electronic states, in the DFT code (2 atoms): 27 s on 32 vCPUs (AMD EPYC 9755).", "r²SCAN phonons and phonon-limited resistivity, in the DFT code (2 atoms): 31 s on one H100.", "PBEsol phonons and phonon-limited resistivity, in the DFT code (2 atoms): 33 s on one H100.", "RPBE phonons and phonon-limited resistivity, in the DFT code (2 atoms): 38 s on one H100.", "r²SCAN with spin–orbit coupling phonons and phonon-limited resistivity, in the DFT code (2 atoms): 50 s on one H100."]}